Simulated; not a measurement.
{"formula": "BaCoWO6", "space_group": "C2", "property": "orbital make-up of the electronic states", "method": {"name": "r²SCAN+U (U = 2.3 eV on Co and 3 eV on W), with Löwdin's projections of the states", "program": "our DFT code", "known_error": "In our tests on eleven compounds of Cr to Ni, VASP's U, which acts on other orbitals than our DFT code's, gave the d states 1 to 9 points more of the valence edge, in one made the lowest empty state another band's, and moved the d states' centre up by up to 0.4 eV and the anion's p down by up to 0.6 in the five where those were compared, while another choice of orbitals often changes a share by 10 to 60% of itself."}, "notes": ["Our DFT code projects the states on free atoms' orbitals, made orthogonal by Löwdin's method, and our own script averages over energy, so counts and shares are approximate.", "A shell's centre is the mean energy of the middle 80% of its filled states, over all its element's atoms, and its marks are the means around their 10% and 90% points. Its count includes its share of the bonds, so a formally empty shell has one too.", "What a shell has below the lowest energy that is counted, as in the 2s bands of N, O and F, is left out, so its count can be short.", "Energies are from the valence-band top, and states are counted down to −12 eV, or −17 for Ba 5p. A shell may have gaps between its marks, so its centre is a mean and needn't be a level. Weight in a distant band can pull a mark far out, and the centre too.", "The U lowers the filled states of the shell that it acts on and raises the empty ones, so these figures depend on its size.", "The shares of the highest filled and the lowest empty state are means over any states that are degenerate with them. Those within 0.3 eV can differ, since a flatter band nearby can outweigh that state.", "The rest of the states lies in shells that aren't named, such as most elements' outer s, or in no orbital, as between the atoms. Most metals' empty p shells aren't projected on, so their neighbours' counts and shares take in part of that weight.", "The empty d shell of Ba is projected on for the shares, and not for the counts.", "The d shell of Ba is wide enough to take in part of the neighbours' states, so its weight in the filled states can be too high.", "These states are calculated without spin–orbit coupling, which would split Ba 5p and W 5d.", "The remaining notes are on the crystal's structure and ground state.", "The crystal's structure is within 0.1 Å of space group P312.", "In our tests on oxides, the gap in r²SCAN with a U missed measured ones by 0.5 eV on average, and was about as often too wide as too narrow.", "r²SCAN+U can choose the wrong magnetic order, or give one to a crystal that really has none.", "With a U, an order of the d orbitals can distort a crystal far more than it really does."], "caution": "The crystal's structure or ground state is in some doubt; see the notes after the results.", "values": {"filled_shells": {"Ba 5p": {"electrons_per_atom": 5.9, "centre_eV": -10.12, "lower_mark_eV": -10.2, "upper_mark_eV": -9.0}, "Co 3d": {"electrons_per_atom": 6.9, "centre_eV": -3.22, "lower_mark_eV": -5.4, "upper_mark_eV": -0.5}, "W 5d": {"electrons_per_atom": 2.9, "centre_eV": -4.13, "lower_mark_eV": -5.3, "upper_mark_eV": -1.7}, "O 2p": {"electrons_per_atom": 4.9, "centre_eV": -2.39, "lower_mark_eV": -5.0, "upper_mark_eV": -0.5}}, "shares_within_0.3_eV_of_the_valence_band_top_percent": {"O 2p": 70, "Co 3d": 26, "W 5d": 1, "Ba 5d": 1, "the rest": 2}, "shares_within_0.3_eV_of_the_conduction_band_bottom_percent": {"Co 3d": 60, "O 2p": 31, "W 5d": 4, "Ba 5d": 1, "the rest": 3}, "shares_of_the_highest_filled_state_percent": {"O 2p": 72, "Co 3d": 26, "W 5d": 1, "the rest": 1}, "shares_of_the_lowest_empty_state_percent": {"Co 3d": 71, "O 2p": 21, "W 5d": 5, "Ba 5d": 1, "the rest": 2}}, "structure": {"cell": {"a": 5.112, "b": 8.775, "c": 5.726, "beta": 90.57}, "sites": [["Ba", "2a", 0, 0, 0], ["Co", "2b", 0, 0.6695, 0.5], ["W", "2b", 0, 0.3329, 0.5], ["O", "4c", 0.1028, 0.5031, 0.6887], ["O", "4c", 0.193, 0.8013, 0.6874], ["O", "4c", 0.2008, 0.1967, 0.6892]], "relaxed_in": "r²SCAN+U (U = 2.3 eV on Co and 3 eV on W)", "starting_structure": "a calculated one from the Alexandria database"}, "ground_state": {"method": "r²SCAN+U", "program": "our DFT code", "energy_above_hull_meV_per_atom": 121, "magnetic_order": "antiferromagnetic"}, "notes_on_the_results": {"notes": ["The highest energy at which Ba 5p holds most of the states is −9.93 eV, and the next band begins 4.10 eV above that.", "The remaining notes are on the crystal's structure and ground state.", "The crystal's relaxation began in space group P312 with 9 atoms in the primitive cell, and didn't keep that symmetry.", "The electrons with a U may settle in several states, and this is the lowest that a search found in this cell."]}, "run_times": {"this_property": ["Our DFT code, r²SCAN+U single point with density of states, 2 runs (18 atoms, 96 k-points, 768-point k-mesh for the density of states, spin-polarised): 95 s to 1.8 min each on 16 vCPUs (AMD EPYC).", "Of these, the runs added for the analysis of the shells (methods run: r²SCAN+U) used 25 vCPU-minutes.", "Of these, the runs added for the analysis of the band edges (methods run: r²SCAN+U) used 29 vCPU-minutes.", "A calculation may also rest on runs that weren't added for it."]}}